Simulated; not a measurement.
{"material": "amorphous SiO₂/largely crystalline HfO₂ with an oxide layer of 50% V and 50% Y, at 3.6×10¹⁴ cations/cm²", "family": "thinner and thicker dipole layers between amorphous silica and largely crystalline hafnia", "design": {"dopant": "V", "codopant": "Y", "share": 50, "cations": 4}, "added_cations_1e14_per_cm2": {"V": 1.81, "Y": 1.81}, "method": "Learned potentials made this structure. NEP89 quenched the two films, and PET-MAD relaxed them, and then, with every mass set to 25 u, melted the middle of the stack at 5000 K, held it at 3200 K for 4.5 ps, cooled it to 1400 K in 9 ps and then to 100 K, and relaxed it. r²SCAN at 500 eV (PAW, Γ point, dipole correction) then relaxed it for up to 12 steps, towards 0.12 eV/Å. Atoms tagged 0 stayed where the potentials put them, and those tagged 2 moved as one body. The undoped stacks' and crystalline oxides' values were calculated beforehand in the DFT code, with the same PAW files. A threshold shift is the vacuum step of a blank, which is the same stack with a layer of HfO₂, less this stack's. The blank's layer has as many cations as this one. What HSE06 adds to the blank is taken from a blank with eight. No cell was tested for whether bonds still join the silica to the hafnia.", "check_against_measurements": "At this dose the method failed its check. With La, Al and Y, mean shifts from the blank were 0.165 V off, where predicting no shift gives 0.166, though the three came out in the measured order. From the stack with no layer, which wasn't the check's zero, they were 0.05 V off. The measured values were interpolated or scaled from other doses, and the other elements and quantities are unchecked at this one. No measured shift was compared for V. Measured with Y alone, in other stacks: −0.14 V for 0.1 nm of its oxide, and −0.22 V for 0.7 nm (Zheng et al., IEEE Transactions on Electron Devices, 2022).", "limits": "There is no silicon channel, gate metal or fixed charge, and the layer was put at the interface by hand. The potentials have no explicit long-range electrostatics. PET-MAD's energies favour large dipoles more than r²SCAN's do, so it probably exaggerates differences between layers. The slab's free faces can set its gap. The melt's height is fixed by an assumed volume for each oxide, which the added thickness mostly repeats.", "note": "This is one small glass. Its step scatters from glass to glass by 0.6 to 1.2 V, depending on the layer, so only the mean of many is a prediction. A state's shares are as the DFT code divides it among the atoms, and another division would give other shares.", "zero_of_the_shifts": "The blank only adds HfO₂ to HfO₂, which should shift nothing, yet its vacuum step lies 0.21 ± 0.05 V from that of the stack with no layer, for an unknown cause. So the zero of these shifts is unsure by about that much, and those from the blank were mostly more negative than the measured ones. This layer's mean shift is negative from the blank and positive from the stack with no layer, so the calculation doesn't show which way it moves a threshold.", "threshold_shift_of_all_cells_V": {"mean": -0.202, "standard_error": 0.075, "cells": 128, "mean_from_the_stack_with_no_layer": 0.011}, "r2SCAN": {"vacuum_step_hafnia_less_silica_eV": -0.356, "slab_gap_eV": 1.635, "highest_filled_state_shares": {"Si": 0.0, "O": 0.96, "Hf": 0.04, "V": 0.0, "Y": 0.0}, "lowest_empty_state_shares": {"Si": 0.0, "O": 0.26, "Hf": 0.03, "V": 0.7, "Y": 0.0}, "threshold_shift_V": -1.3, "largest_force_left_eV_per_angstrom": 0.516, "dopants": {"V": {"effective_coordination_number": 3.8, "oxygen_bond_angstrom": 1.733, "share_of_its_oxygens_on_Si": 0.25, "share_of_its_oxygens_on_Hf": 0.62}, "Y": {"effective_coordination_number": 4.74, "oxygen_bond_angstrom": 2.229, "share_of_its_oxygens_on_Si": 0.64, "share_of_its_oxygens_on_Hf": 0.55}}, "Si_O_Si_bridges": 42, "oxygens_on_one_Si": 12, "O_O_bonds": 0}, "structure_from_the_learned_potentials": {"cell_angstrom": [10.5, 10.5, 28.0], "elements": "Si O O Si O O Si O O O O O O O O O O O Si Si O Si O O O O Si Si O O Si O O Si Si O Si O Si Si O O O O Si Si O O O O O O O Si Si O O O Si Si Si O O Si O O O Si O O O Si O O O O Hf O O O O Hf O O O O Hf O O O O O O Hf O Hf O O Hf O O O O Hf Hf Hf Hf Hf O Hf Hf Hf Hf O Hf Hf Hf O Hf O O O O Hf O Hf O O O O O O O O O O Hf O O Hf O Hf O O O O V O Y O O V O O O Y", "tags": "001001101000110110010000100110111011001001111000011011011100100101110101111211211112112222121222212212221121211121221122111221112212122211222112111111111111", "positions_angstrom": [[9.808, 4.388, 6.095], [6.827, 3.411, 7.889], [6.688, 7.89, 12.274], [0.954, 9.727, 6.543], [6.502, 7.398, 5.547], [4.815, 6.688, 10.054], [2.943, 4.451, 9.186], [2.878, 5.903, 8.451], [8.264, 7.642, 9.912], [0.759, 0.532, 5.557], [5.803, 4.938, 6.099], [9.678, 7.114, 7.551], [4.977, 5.208, 12.528], [3.339, 4.678, 10.791], [9.866, 4.404, 7.71], [3.218, 8.486, 9.206], [9.679, 5.376, 14.837], [4.779, 7.23, 7.384], [6.358, 0.833, 6.531], [7.961, 0.165, 12.602], [8.28, 4.0, 5.701], [10.03, 7.358, 5.987], [0.396, 3.266, 5.602], [7.738, 0.859, 7.429], [6.083, 4.441, 10.304], [0.888, 8.255, 5.861], [6.811, 3.658, 6.293], [8.128, 7.894, 11.531], [1.373, 3.813, 14.615], [4.859, 0.7, 7.247], [10.449, 4.201, 9.24], [4.824, 10.108, 10.587], [8.994, 6.662, 12.185], [3.263, 0.778, 7.681], [5.825, 3.313, 9.157], [2.388, 9.698, 11.405], [3.914, 7.117, 8.727], [10.159, 9.804, 7.565], [5.359, 1.071, 11.112], [6.037, 6.415, 6.742], [4.265, 3.652, 8.708], [0.641, 1.289, 11.428], [6.017, 1.854, 9.826], [9.638, 3.05, 10.039], [4.898, 5.342, 10.94], [0.844, 1.93, 6.408], [7.196, 6.24, 7.901], [6.655, 10.052, 5.55], [10.175, 5.834, 5.421], [8.73, 1.504, 12.103], [10.478, 5.45, 10.339], [2.39, 1.992, 6.97], [1.518, 3.739, 9.086], [9.661, 1.63, 10.796], [7.415, 8.677, 5.944], [8.714, 9.382, 11.892], [10.158, 4.172, 12.633], [3.006, 0.709, 9.273], [9.21, 0.554, 8.076], [8.287, 7.394, 8.319], [10.23, 3.886, 14.287], [6.299, 2.237, 5.686], [8.869, 8.301, 5.3], [3.334, 9.828, 10.098], [10.222, 1.77, 7.607], [2.416, 7.856, 18.208], [7.674, 10.402, 14.155], [10.297, 5.683, 11.984], [7.6, 8.695, 7.586], [9.171, 0.544, 9.687], [2.43, 9.941, 7.211], [5.051, 5.617, 14.144], [6.265, 4.971, 19.095], [3.995, 4.448, 14.67], [5.126, 7.677, 17.93], [6.276, 9.005, 22.689], [9.936, 9.347, 17.289], [2.903, 0.592, 18.874], [2.778, 9.008, 22.691], [3.759, 6.05, 16.692], [0.982, 0.057, 16.688], [5.751, 8.799, 13.85], [7.985, 2.847, 17.519], [4.523, 6.603, 20.687], [9.355, 2.677, 14.802], [0.946, 9.841, 13.706], [4.521, 2.605, 22.263], [9.774, 6.566, 22.648], [1.025, 9.327, 20.878], [2.775, 3.753, 22.7], [10.188, 7.77, 18.332], [6.272, 1.312, 22.634], [10.051, 0.106, 18.898], [2.775, 10.442, 21.158], [1.017, 1.357, 20.678], [6.277, 10.443, 21.161], [4.521, 1.352, 20.677], [2.414, 1.359, 13.58], [9.776, 10.447, 21.164], [9.776, 9.01, 22.696], [9.764, 7.911, 15.524], [4.526, 9.325, 20.872], [8.025, 1.356, 20.682], [4.526, 7.859, 22.268], [0.89, 6.258, 18.557], [8.086, 4.47, 18.458], [1.022, 2.605, 22.268], [4.561, 5.77, 18.559], [6.27, 3.754, 22.691], [2.734, 10.491, 15.338], [8.015, 6.591, 15.417], [1.124, 1.286, 18.44], [8.028, 7.859, 22.268], [4.601, 7.167, 14.16], [6.273, 5.193, 21.167], [2.773, 5.194, 21.173], [0.788, 6.806, 14.924], [7.943, 5.955, 17.174], [1.025, 7.861, 22.273], [9.773, 1.314, 22.638], [4.265, 3.581, 17.796], [1.253, 5.708, 16.583], [4.352, 2.08, 11.836], [9.775, 5.196, 21.174], [8.028, 6.605, 20.686], [2.627, 3.916, 16.494], [2.237, 8.202, 15.542], [5.879, 0.045, 18.953], [8.025, 4.079, 20.881], [8.029, 9.328, 20.875], [2.682, 5.322, 19.078], [2.775, 6.566, 22.644], [1.269, 3.094, 17.674], [2.771, 1.312, 22.629], [1.024, 4.08, 20.886], [6.278, 6.563, 22.638], [6.127, 9.47, 17.332], [4.06, 9.535, 16.684], [4.52, 4.076, 20.876], [8.023, 2.607, 22.268], [9.772, 3.756, 22.7], [4.543, 1.546, 18.083], [8.092, 9.992, 17.007], [1.021, 6.608, 20.69], [9.914, 5.01, 19.063], [3.187, 1.729, 16.318], [1.575, 0.279, 12.534], [5.802, 0.905, 16.585], [3.104, 3.435, 12.92], [6.57, 5.451, 14.641], [0.96, 6.386, 12.913], [3.403, 7.829, 16.902], [6.439, 0.417, 12.116], [6.703, 8.213, 15.522], [4.195, 9.955, 14.072], [7.869, 1.472, 15.886]]}, "structure_after_r2SCAN": {"cell_angstrom": [10.5, 10.5, 28.0], "elements": "Si O O Si O O Si O O O O O O O O O O O Si Si O Si O O O O Si Si O O Si O O Si Si O Si O Si Si O O O O Si Si O O O O O O O Si Si O O O Si Si Si O O Si O O O Si O O O Si O O O O Hf O O O O Hf O O O O Hf O O O O O O Hf O Hf O O Hf O O O O Hf Hf Hf Hf Hf O Hf Hf Hf Hf O Hf Hf Hf O Hf O O O O Hf O Hf O O O O O O O O O O Hf O O Hf O Hf O O O O V O Y O O V O O O Y", "tags": "001001101000110110010000100110111011001001111000011011011100100101110101111211211112112222121222212212221121211121221122111221112212122211222112111111111111", "positions_angstrom": [[9.808, 4.388, 6.095], [6.827, 3.411, 7.889], [6.917, 7.833, 12.238], [0.954, 9.727, 6.543], [6.502, 7.398, 5.547], [4.872, 6.676, 10.001], [2.962, 4.459, 9.204], [2.878, 5.903, 8.451], [8.365, 7.559, 9.902], [0.759, 0.532, 5.557], [5.803, 4.938, 6.099], [9.678, 7.114, 7.551], [5.141, 5.336, 12.477], [3.425, 4.663, 10.801], [9.866, 4.404, 7.71], [3.169, 8.452, 9.2], [10.246, 5.296, 14.683], [4.779, 7.23, 7.384], [6.358, 0.833, 6.531], [8.172, 0.113, 12.365], [8.28, 4.0, 5.701], [10.03, 7.358, 5.987], [0.396, 3.266, 5.602], [7.738, 0.859, 7.429], [6.118, 4.368, 10.295], [0.888, 8.255, 5.861], [6.811, 3.658, 6.293], [8.352, 7.834, 11.505], [1.866, 3.853, 14.298], [4.859, 0.7, 7.247], [10.496, 4.248, 9.204], [4.767, 10.014, 10.561], [9.248, 6.645, 12.212], [3.263, 0.778, 7.681], [5.812, 3.272, 9.132], [2.253, 9.658, 11.356], [3.914, 7.117, 8.727], [10.159, 9.804, 7.565], [5.495, 0.916, 10.969], [6.037, 6.415, 6.742], [4.265, 3.652, 8.708], [0.811, 1.507, 11.248], [5.948, 1.761, 9.641], [9.612, 3.161, 10.006], [4.982, 5.348, 10.903], [0.844, 1.93, 6.408], [7.196, 6.24, 7.901], [6.655, 10.052, 5.55], [10.175, 5.834, 5.421], [8.914, 1.52, 12.071], [10.598, 5.556, 10.202], [2.39, 1.992, 6.97], [1.549, 3.728, 9.075], [9.777, 1.742, 10.733], [7.415, 8.677, 5.944], [8.976, 9.308, 11.785], [10.503, 4.189, 12.429], [2.997, 0.692, 9.271], [9.21, 0.554, 8.076], [8.287, 7.394, 8.319], [10.747, 3.842, 14.05], [6.299, 2.237, 5.686], [8.869, 8.301, 5.3], [3.262, 9.795, 10.102], [10.222, 1.77, 7.607], [3.333, 7.742, 17.72], [7.693, 10.427, 13.887], [10.581, 5.719, 11.85], [7.6, 8.695, 7.586], [9.234, 0.612, 9.682], [2.43, 9.941, 7.211], [5.491, 5.538, 14.108], [7.056, 4.965, 18.771], [4.55, 4.252, 14.573], [5.984, 7.663, 17.649], [7.097, 8.938, 22.349], [10.661, 9.34, 16.892], [3.713, 0.454, 18.535], [3.598, 8.94, 22.351], [4.66, 5.898, 16.399], [1.725, 0.022, 16.349], [6.114, 8.796, 13.8], [8.573, 2.862, 17.188], [5.343, 6.535, 20.346], [9.944, 2.583, 14.547], [0.482, 10.12, 13.371], [5.342, 2.537, 21.923], [10.595, 6.499, 22.308], [1.845, 9.259, 20.537], [3.595, 3.685, 22.36], [11.068, 7.803, 17.949], [7.093, 1.244, 22.293], [10.814, 0.051, 18.548], [3.596, 10.374, 20.817], [1.837, 1.289, 20.338], [7.097, 10.375, 20.82], [5.341, 1.284, 20.337], [2.566, 1.195, 13.52], [10.596, 10.379, 20.823], [10.597, 8.942, 22.355], [10.37, 7.842, 15.233], [5.346, 9.257, 20.532], [8.846, 1.288, 20.341], [5.347, 7.791, 21.927], [1.693, 6.256, 18.244], [8.857, 4.481, 18.111], [1.843, 2.537, 21.928], [5.398, 5.878, 18.292], [7.09, 3.686, 22.35], [3.445, 10.591, 15.132], [8.591, 6.541, 15.067], [1.91, 1.199, 18.134], [8.848, 7.791, 21.928], [5.006, 7.1, 14.3], [7.093, 5.125, 20.826], [3.594, 5.126, 20.833], [1.363, 6.698, 14.674], [8.616, 5.957, 16.844], [1.846, 7.793, 21.932], [10.593, 1.246, 22.298], [5.059, 3.461, 17.646], [2.07, 5.676, 16.29], [4.69, 1.955, 11.864], [10.595, 5.129, 20.834], [8.848, 6.537, 20.345], [3.47, 3.87, 16.458], [2.772, 8.177, 15.192], [6.739, -0.037, 18.693], [8.846, 4.011, 20.54], [8.849, 9.26, 20.535], [3.486, 5.261, 18.697], [3.596, 6.498, 22.304], [1.978, 3.019, 17.466], [3.591, 1.244, 22.288], [1.844, 4.012, 20.545], [7.098, 6.495, 22.298], [6.884, 9.394, 17.028], [4.937, 9.281, 16.028], [5.341, 4.008, 20.535], [8.843, 2.539, 21.927], [10.593, 3.688, 22.36], [5.386, 1.484, 18.026], [8.814, 10.008, 16.626], [1.841, 6.54, 20.35], [10.705, 5.012, 18.706], [3.89, 1.766, 16.046], [1.5, 0.367, 12.417], [6.402, 0.822, 16.391], [3.458, 3.321, 12.88], [7.068, 5.393, 14.381], [1.31, 6.435, 12.646], [4.133, 7.651, 16.281], [6.802, 0.206, 11.545], [7.383, 8.158, 15.281], [4.623, 10.023, 13.605], [8.416, 1.47, 15.588]]}, "run_times": ["melt and quench of 2 cells with the learned potential PET-MAD, 64 runs (156 atoms): 1,928 to 7,287 s each on 4 vCPUs (AMD EPYC, Intel Xeon).", "r²SCAN relaxation, 128 runs (156 atoms): 80 to 894 s each on 16 vCPUs (AMD EPYC, Intel Xeon).", "HSE06 single point, 4 runs (156 atoms): 507 to 569 s each on 16 vCPUs (AMD EPYC)."]}